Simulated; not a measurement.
{"formula": "Se", "space_group": "P3_121", "property": "point defect", "of": {"defect": "F on Se's site"}, "method": {"name": "r²SCAN+rVV10 supercell at one k-point, searched from several starting structures in PBEsol, corrected for its size, and set against HSE06's band edges", "program": "VASP 6.6.1, with our DFT code for the band edges and the permittivity, and pydefect 0.10.1 for the correction", "known_error": "Twenty donors' levels were 0.15 eV from measured ones on average, but the seven deeper than 0.1 eV were 0.4 off and the worst 1.4; formation energies were 0.5 eV off for Schottky and Frenkel pairs, nearly all in halides, and a like calculation of neutral oxygen vacancies was 0.8 eV off."}, "notes": ["Charges from +1 to −1 were calculated, in a supercell of 54 atoms whose images lie 12.5 Å apart. There, at one mean-value k-point, away from Γ, VASP relaxed ten defect structures with PBEsol, and then, with r²SCAN+rVV10, the best at each charge that the defect held. A relaxation stops, often at its first step in the second functional, once it is predicted to gain under 4 meV more in the first or 8 meV in the second, and that gain is counted. One that runs out of steps may have up to 50 meV left. The size correction (after Kumagai and Oba) uses a static permittivity of 9.9 to 15.6 by axis.", "F₂ is taken as no richer than at 1000 K and 1 bar, and all else is at 0 K.", "Only the nearest neighbours are listed, so longer bonds may be left out."], "caution": "The crystal's structure or ground state is in some doubt; see the notes after the results.", "values": {"host_band_gap_eV": 1.57, "stable_charges": [1, 0, -1], "transition_levels": [{"charges": "+1/0", "above_valence_band_eV": 0.23, "below_conduction_band_eV": 1.34}, {"charges": "0/-1", "above_valence_band_eV": 0.79, "below_conduction_band_eV": 0.78}], "formation_energy_with_fermi_level_at_valence_band_top_eV": {"+1": 0.87, "0": 1.1, "-1": 1.89}, "formation_energy_with_fermi_level_in_mid_gap_eV": 1.1, "growth_for_these_energies": {"favours_the_defect": "most", "chemical_potentials_from_elements_at_0_K_eV": {"F": -2.29, "Se": 0.0}, "in_equilibrium_with": ["solid SeF₄ from the Materials Project"]}, "unpaired_electrons": {"+1": 0, "0": 1, "-1": 0}, "capture_of_a_carrier": {"charge_before": -1, "captures": "hole", "zero_phonon_line_eV": 0.79, "relaxation_energy_eV": 0.22, "mean_phonon_energy_meV": 15, "huang_rhys_factor": 15.1, "classical_barrier_to_nonradiative_capture_eV": 0.36, "emission_peak_if_radiative_eV": 0.56, "emission_width_at_300_K_eV": 0.26}}, "structure": {"cell": {"a": 4.299, "c": 5.036}, "sites": [["Se", "3a", 0.2282, 0, "1/3"]], "relaxed_in": "r²SCAN+rVV10", "starting_structure": "a measured one from the Crystallography Open Database"}, "ground_state": {"method": "r²SCAN+rVV10", "program": "our DFT code", "energy_above_hull_meV_per_atom": 0, "magnetic_order": "none"}, "notes_on_the_results": {"notes": ["Aligned by the mean electrostatic potential, HSE06's valence-band top lies 0.20 eV below r²SCAN+rVV10's, and its conduction-band bottom 0.31 eV above r²SCAN+rVV10's, whose gap is 1.06 eV with the supercell's settings. Unless it is said below, a deep level stays put while those edges move, so its depth changes by that edge's shift.", "At a charge of +1, it has 1 Se at 1.84 Å, where Se had 2 Se at 2.39 Å (of which 1 Se is now 3.25 Å away), and lies 0.8 Å off the site, and one Se atom has moved 0.7 Å away from the defect's site. At a charge of 0, with one unpaired electron and 56% of the atoms' spin on one Se, it has 1 Se at 1.86 Å, where Se had 2 Se at 2.39 Å (of which 1 Se is now 3.07 Å away), and lies 0.9 Å off the site. At a charge of −1, it has 1 Se at 1.86 Å, where Se had 2 Se at 2.39 Å (of which 1 Se is now 3.16 Å away), and lies 1.1 Å off the site.", "At a charge of −1 the defect can capture a hole from the valence-band top, which frees 0.79 eV. The atoms then move, by 5.9 amu^½ Å in mass-weighted distance, and give 0.22 eV to phonons, so the emission peaks at 0.56 eV. By the forces that set off that motion, the phonons' mean energy is 15 meV, and so the Huang–Rhys factor is 15. That makes the band 0.14 eV wide at half its height in the cold, and 0.26 eV at 300 K. The two states' parabolas cross 0.36 eV up, which is the classical barrier to capture without light. Any error in HSE06's gap passes into these energies. Stiff modes rule the phonons' mean energy, so the Huang–Rhys factor is a lower bound. In our tests in GaN, this method's emission peaks were 0.15 to 0.9 eV too low.", "The remaining notes are on the crystal's structure and ground state.", "At its size, the gap in r²SCAN+rVV10 is typically 20 to 40% too narrow, by our tests, and can be under half the real one."]}, "run_times": {"this_property": ["Our DFT code, r²SCAN single point, 2 runs (3 atoms): 6 s (135 k-points) and 7 s (486 k-points) on 4 vCPUs (AMD EPYC).", "Our DFT code, r²SCAN single point with band energies, 6 runs (3 atoms): from 5 s (135 k-points, bands at 32 k-points) to 8 s (135 k-points, bands at 106 k-points) on 4 vCPUs (AMD EPYC), summing to 39 s.", "Our DFT code, HSE06 single point with band energies (3 atoms, 243 k-points, bands at 5 k-points): 43 s on 16 vCPUs (AMD EPYC).", "Our DFT code, r²SCAN DFPT Γ-point phonons, permittivity and Born charges with their ground state (3 atoms, 288 k-points, 12×12×12 k-mesh for the density and further k-points of its own for the field's response): 79 s on 4 vCPUs (AMD EPYC).", "pydefect, finite-size charge corrections, 10 runs: 2 to 3 s each on 4 vCPUs (AMD EPYC), summing to 25 s.", "Its runs, timed or not, include those on the perfect crystal, and any on an element, but not those behind its hull of competing phases."]}}